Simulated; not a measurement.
{"formula": "U4Tc7Si6", "space_group": "Im-3m", "property": "surface energy and work function", "of": {"face": "(1 1 0)", "terminations": ["2 Tc, with 2 Si at 0.36 Å beneath it as cut", "U2TcSi2, with 2 Tc at 1.45 Å beneath it as cut"]}, "method": {"name": "r²SCAN on a slab", "program": "dft", "known_error": "In our r²SCAN tests on four faces of Fe and Ni, work functions were 0.25 to 1.0 eV too low, and Fe's mean surface energy matched measurement; other magnets' are untested."}, "notes": ["The slab was started in the crystal's magnetic order, and no other was tried at the face.", "Its f electrons can settle in other orbitals than the crystal's, which isn't checked directly. In our tests that moved a metal's surface energy by about 0.1 J/m², and made an oxide's far too high.", "The surface stress is rough: in our test on one face of a metal, it went from 0.8 to 1.9 N/m with the mesh and the thickness.", "The moments are sizes, for each element's outermost atoms, however deep those lie. Each is within a sphere whose radius is about 0.4 of its atom's shortest bond, so a change in that bond at the face changes the value by that alone.", "The cut breaks 12.6 Tc–Si (2.56 Å), 12.6 U–Si (2.94 Å), 12.6 U–Tc (2.90 Å) and 4.2 Tc–Tc (2.90 Å) bonds per nm², for the two new faces together.", "The slab's two sides differ, so its energy and stress are their means, and any pair of numbers is in the order of the terminations.", "The slab is bare and stoichiometric. A learned potential (PET-OMat) chose its cut and starting positions, from which r²SCAN relaxed it, with its middle held. A reconstruction may have been missed, and no other thickness was tried.", "The values leave out spin–orbit coupling.", "The remaining notes are on the crystal's structure and ground state.", "A partly filled 5f shell has several states in r²SCAN, and a calculation can end in one that is up to 0.1 eV per atom above the lowest, with another gap and another ranking of the magnetic orders. In our tests, r²SCAN's volumes for metals with moments on uranium ran from 4% too small to 7% too large.", "DFT can miss strong correlation in the 5f bands of uranium, so the real states at the Fermi level may be quite different.", "r²SCAN can give a metal moments that are too large, or that the real one lacks, and can choose the wrong order."], "caution": "Some of these results are doubtful; see the notes after them.", "structure": {"cell": {"a": 8.198}, "sites": [["U", "8c", 0.25, 0.25, 0.25], ["Tc", "2a", 0, 0, 0], ["Tc", "12d", 0.25, 0, 0.5], ["Si", "12e", 0.3123, 0, 0]], "relaxed_in": "r²SCAN", "starting_structure": "a calculated one from the Materials Project", "slab": {"atoms": 34, "thickness_A": 11.6, "surface_cell": {"a": 7.1, "b": 7.1, "gamma": 109.5}}}, "values": {"mean_surface_energy_J_per_m2": 2.14, "work_function_eV": [4.31, 3.41], "mean_tensile_surface_stress_averaged_over_directions_N_per_m": 1.3, "outer_atoms_move_out_from_slab_middle_A": [{"Tc": -0.31}, {"U": -0.1, "Tc": -0.28, "Si": 0.02}], "moment_within_spheres_of_topmost_atoms_μB": [{"U": 0.6}, {"U": 1.89}], "their_moment_within_spheres_in_the_crystal_μB": [{"U": 0.95}, {"U": 0.95}]}, "ground_state": {"method": "r²SCAN", "program": "dft", "energy_above_hull_meV_per_atom": 0, "magnetic_order": "ferromagnetic"}, "notes_on_the_results": {"notes": ["Those differ slightly, which adds to the error of any difference between the runs, and can by itself fail a check.", "Another cut of this face gives 2.2 J/m², as the mean of its two sides.", "The remaining notes are on the crystal's structure and ground state.", "The ground state's moments on uranium are the spins alone, without the orbital moments that spin–orbit coupling brings. The real moments on uranium, and their order, may be quite different, and in many such metals they vanish.", "Spin–orbit coupling takes the ground state's density of states at the Fermi level from 0.49 to 0.72 per eV per atom. So large a change may come from a sharp peak, and is then unreliable.", "Spin–orbit coupling takes the ground state's largest spin moment from 0.98 to 0.58 μB."]}, "run_times": {"this_property": ["The learned potential PET-OMat, first guess at the structure, which DFT may not use (17 atoms): 12 s on 4 vCPUs (AMD EPYC).", "The learned potential PET-OMat, screening and relaxations of candidate slabs, 4 runs: from 53 s (at most 96 atoms, 1 face) to 1.7 min (at most 128 atoms, 1 face) on 16 vCPUs, summing to 5.7 min.", "r²SCAN relaxation in a fixed cell, 5 runs (spin-polarised, cell with vacuum): from 2.5 min (34 atoms, 36 k-points, 5 steps) to 24 min (68 atoms, 18 k-points, 9 steps) on 16 vCPUs, summing to 41 min.", "r²SCAN single point, with its SCF unconverged (85 atoms, 25 k-points, spin-polarised, cell with vacuum): 61 min on 16 vCPUs (AMD EPYC).", "r²SCAN single point (85 atoms, 25 k-points, spin-polarised, cell with vacuum): 3.5 h on 32 vCPUs (Intel Xeon).", "r²SCAN single point, 8 runs (spin-polarised): from 78 s (17 atoms, 768 k-points) to 9.0 min (68 atoms, 32 k-points, cell with vacuum) on 16 vCPUs, summing to 32 min.", "Together these used 148 vCPU-hours.", "These runs were for 5 cuts of its faces together."]}}